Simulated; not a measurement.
{"formula": "Cs2NaInP2", "space_group": "Ibam", "property": "Bader charges", "method": {"name": "r²SCAN+rVV10, with Bader's analysis of the density", "program": "our DFT code", "known_error": "In our tests on over 100 crystals, our DFT code's and VASP's mean charges of an element differed by 0.01 e in the median, and by about 0.3 e at most, in perchlorates, where our DFT code's match a calculation with all the electrons."}, "notes": ["A Bader charge is not an oxidation state: in a salt it's usually smaller, and in an alloy it also counts how the atoms share the space.", "Our own script averages the atoms' charges, and gives any maximum of the density on a bond between two like atoms of a non-metal or metalloid to those atoms.", "The remaining notes are on the crystal's structure and ground state.", "The gap in r²SCAN+rVV10 is typically 20 to 30% too narrow, by our tests."], "values": {"mean_charges_e": {"Cs": 0.7, "Na": 0.8, "In": 0.78, "P": -1.49}, "mean_basin_volumes_Å3": {"Cs": 38.8, "Na": 9.8, "In": 20.4, "P": 38.0}}, "structure": {"cell": {"a": 6.792, "b": 16.158, "c": 6.7}, "sites": [["Cs", "8j", 0.2297, 0.1769, 0], ["Na", "4a", 0, 0, 0.25], ["In", "4b", 0.5, 0, 0.25], ["P", "8j", 0.2139, 0.4114, 0]], "relaxed_in": "r²SCAN+rVV10", "starting_structure": "a calculated one, made by putting other elements into a structure from the Materials Project or the Crystallography Open Database and relaxing it with the learned potential PET-OMat"}, "ground_state": {"method": "r²SCAN+rVV10", "program": "our DFT code", "energy_above_hull_meV_per_atom": 0, "magnetic_order": "none"}, "run_times": {"this_property": ["Our DFT code, r²SCAN+rVV10 single point with Bader charges (12 atoms, 120 k-points): 52 s on 4 vCPUs (Intel Xeon)."]}}